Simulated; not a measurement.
{"formula": "C16H14N2OS", "space_group": "P2_1", "property": "orbital make-up of the electronic states", "method": {"name": "r²SCAN+rVV10, with Löwdin's projections of the states", "program": "our DFT code", "known_error": "In our tests on 61 crystals, our DFT code and VASP agreed within 0.05 eV on a centre and 1 point on a share nine times in ten, but another choice of orbitals often changes a share by 10 to 60% of itself, and typically moves a centre by 0.1 eV, or by 0.3 for an early metal's d and 0.7 for a metal's p."}, "notes": ["Our DFT code projects the states on free atoms' orbitals, made orthogonal by Löwdin's method, and our own script averages over energy, so counts and shares are approximate.", "A shell's centre is the mean energy of the middle 80% of its filled states, over all its element's atoms, and its marks are the means around their 10% and 90% points. Its count includes its share of the bonds, so a formally empty shell has one too.", "Energies are from the valence-band top, and states are counted down to −12 eV. A shell may have gaps between its marks, so its centre is a mean and needn't be a level. Weight in a distant band can pull a mark far out, and the centre too.", "The shares of the highest filled and the lowest empty state are means over any states that are degenerate with them. Those within 0.3 eV can differ, since a flatter band nearby can outweigh that state.", "The rest of the states lies in shells that aren't named, such as most elements' outer s, or in no orbital, as between the atoms."], "caution": "Some of these results are doubtful; see the notes after them.", "values": {"filled_shells": {"C 2p": {"electrons_per_atom": 2.8, "centre_eV": -5.32, "lower_mark_eV": -9.9, "upper_mark_eV": -2.1}, "H 1s": {"electrons_per_atom": 0.7, "centre_eV": -5.62, "lower_mark_eV": -10.1, "upper_mark_eV": -2.7}, "O 2p": {"electrons_per_atom": 4.6, "centre_eV": -3.96, "lower_mark_eV": -7.2, "upper_mark_eV": -0.8}, "N 2p": {"electrons_per_atom": 3.5, "centre_eV": -3.91, "lower_mark_eV": -5.0, "upper_mark_eV": -2.4}, "S 3p": {"electrons_per_atom": 3.9, "centre_eV": -2.92, "lower_mark_eV": -6.9, "upper_mark_eV": -0.2}}, "shares_within_0.3_eV_of_the_valence_band_top_percent": {"S 3p": 52, "C 2p": 42, "N 2p": 2, "H 1s": 2, "O 2p": 1, "the rest": 1}, "shares_within_0.3_eV_of_the_conduction_band_bottom_percent": {"C 2p": 77, "N 2p": 15, "S 3p": 3, "H 1s": 1, "the rest": 4}, "shares_of_the_highest_filled_state_percent": {"S 3p": 54, "C 2p": 41, "N 2p": 2, "H 1s": 2, "the rest": 1}, "shares_of_the_lowest_empty_state_percent": {"C 2p": 76, "N 2p": 16, "S 3p": 3, "H 1s": 1, "the rest": 4}}, "structure": {"cell": {"a": 7.312, "b": 7.414, "c": 12.336, "beta": 95.22}, "sites": [["C", "2a", -0.007, 0, 0.2573], ["C", "2a", 0.0222, 0.0273, 0.7743], ["C", "2a", 0.0126, 0.8693, 0.4358], ["C", "2a", 0.0912, 0.9042, 0.3389], ["C", "2a", 0.1613, 0.4324, 0.5497], ["C", "2a", 0.165, 0.4854, 0.9667], ["C", "2a", 0.1864, 0.5626, 0.7316], ["C", "2a", 0.222, 0.0715, 0.7931], ["C", "2a", 0.2622, 0.5307, 0.6316], ["C", "2a", 0.2573, 0.6366, 0.9264], ["C", "2a", 0.2839, 0.6648, 0.8188], ["C", "2a", 0.3502, 0.964, 0.726], ["C", "2a", 0.3375, 0.7522, 0.0093], ["C", "2a", 0.4275, 0.798, 0.7903], ["C", "2a", 0.4316, 0.1893, 0.2666], ["C", "2a", 0.5072, 0.0824, 0.6941], ["H", "2a", 0.0571, 0.0339, 0.1843], ["H", "2a", 0.0668, 0.6056, 0.1749], ["H", "2a", 0.0872, 0.7936, 0.5007], ["H", "2a", 0.2198, 0.4064, 0.4736], ["H", "2a", 0.2311, 0.2161, 0.7753], ["H", "2a", 0.2291, 0.8584, 0.3286], ["H", "2a", 0.2609, 0.0647, 0.8811], ["H", "2a", 0.2699, 0.9178, 0.652], ["H", "2a", 0.3122, 0.2717, 0.2804], ["H", "2a", 0.3855, 0.0744, 0.216], ["H", "2a", 0.4528, 0.2034, 0.6523], ["H", "2a", 0.4051, 0.6249, 0.234], ["H", "2a", 0.4077, 0.5128, 0.3606], ["H", "2a", 0.5009, 0.8479, 0.8658], ["O", "2a", 0.0437, 0.4192, 0.2919], ["N", "2a", 0.1014, 0.3601, 1.0051], ["N", "2a", 0.3995, 0.846, 0.0782], ["S", "2a", 0.478, 0.6054, 0.6018]], "relaxed_in": "r²SCAN+rVV10", "starting_structure": "a measured one from the Crystallography Open Database"}, "ground_state": {"method": "r²SCAN+rVV10", "program": "our DFT code", "energy_above_hull_meV_per_atom": 255, "magnetic_order": "none"}, "notes_on_the_results": {"notes": ["What a shell has below the lowest energy that is counted, as in the 2s bands of N, O and F, is left out, so its count can be short. That limit may run through a band here, so the marks and centres of H 1s may depend on it.", "The remaining notes are on the crystal's structure and ground state.", "Its volume ends 8% smaller than in the measured structure from which it began. The calculation leaves out thermal and zero-point expansion.", "In our tests on crystals of molecules, so narrow a gap in r²SCAN+rVV10 was typically 25 to 40% narrower than HSE06's, which may itself be too narrow."]}, "run_times": {"this_property": ["Our DFT code, r²SCAN+rVV10 single point with density of states (68 atoms, 48 k-points, 320-point k-mesh for the density of states): 3.4 min on 16 vCPUs (AMD EPYC)."]}}